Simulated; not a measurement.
{"formula": "CaSc2HfO6", "space_group": "R3", "property": "piezoelectric response", "method": {"name": "r²SCAN, from the Berry phases and stresses of strained cells, the Born charges and the vibrations at Γ, at 0 K", "program": "dft", "known_error": "In our tests of r²SCAN on three crystals like wurtzite, d₃₃ was 2 to 20% from the measured one, and a soft crystal's coefficients, or those whose electrons' and atoms' parts largely cancel, can be much further off."}, "notes": ["The coefficients are the independent ones of one domain, in Voigt's notation, with x along a and y in the plane of a and b. e is for a held strain, and d for a free crystal. Both change sign in the inverted crystal.", "The values leave out spin–orbit coupling.", "The remaining notes are on the crystal's structure and ground state.", "The gap in r²SCAN is typically 20 to 30% too narrow, by our tests."], "caution": "Some of these results are doubtful; see the notes after them.", "values": {"largest_longitudinal_e_C_per_m2": 0.79, "largest_longitudinal_d_pC_per_N": 3.9, "largest_shear_d_pC_per_N": 5.0, "size_of_hydrostatic_d_pC_per_N": 2.9, "largest_longitudinal_g_mV_m_per_N": 25.4, "largest_thickness_coupling_k2_percent": 1.8, "largest_shear_thickness_coupling_k2_percent": 1.1, "largest_clamped_film_e31f_C_per_m2": 0.45, "largest_harvesting_figure_GPa": 1.4, "e_C_per_m2": {"e11": -0.27, "e14": 0.05, "e15": 0.17, "e22": 0.05, "e31": 0.16, "e33": 0.79}, "d_pC_per_N": {"d11": -1.9, "d14": 1.1, "d15": 2.8, "d22": 0.4, "d31": -0.5, "d33": 3.9}, "elastic_constants_GPa": {"C11": 302, "C12": 145, "C13": 99.0, "C33": 228, "C44": 75.9, "C14": 10.5, "C15": 8.5}}, "structure": {"cell": {"a": 5.46, "c": 14.464}, "sites": [["Ca", "3a", 0, 0, 0], ["Sc", "3a", 0, 0, 0.2195], ["Sc", "3a", 0, 0, 0.7226], ["Hf", "3a", 0, 0, 0.5134], ["O", "9b", 0.02, 0.3501, 0.7888], ["O", "9b", 0.0764, 0.712, 0.2829]], "relaxed_in": "r²SCAN", "starting_structure": "a calculated one from the Alexandria database"}, "ground_state": {"method": "r²SCAN", "program": "dft", "energy_above_hull_meV_per_atom": 49, "magnetic_order": "none"}, "notes_on_the_results": {"notes": ["The longitudinal e is largest in size along c, at +0.79 C/m². Of that, +0.04 comes from the electrons with the atoms held, and +0.75 from the atoms' shifts, to which the vibration at 225 cm⁻¹ (39% Ca, 28% O, 20% Sc and 13% Hf, by kinetic energy) gives +0.91.", "A plate's most nearly longitudinal thickness vibration has a coupling k² of up to 1.8%, with the plate's normal along c. Along it, the static permittivity with the cell held is 16.9, and the stiffness against stretching is 228 GPa. A shear thickness vibration's k² is up to 1.1%, with the normal along (x, y, z) = (0.00, −0.94, 0.35). Its motion is along (x, y, z) = (0.78, 0.17, 0.61), with an e of 0.33 C/m² in size and a stiffness at zero field of 66.6 GPa. The static permittivity along that normal is 16.6.", "In a film that its substrate holds in the plane, the transverse coefficient e₃₁,f, which is the charge on its faces for a stretch in the plane, is up to 0.45 C/m² in size, with the film's normal along (x, y, z) = (0.42, 0.91, 0.00). With that normal, e₃₁,f is −0.45 C/m² for a stretch along (x, y, z) = (0.89, −0.42, 0.16), against −0.09 for one across that. Of the −0.45, −0.20 comes from the electrons with the atoms held, and −0.25 from the atoms' shifts, to which the vibration at 440 cm⁻¹ (79% O and 19% Sc, by kinetic energy) gives −0.41. The harvesting figure e₃₁,f²/ε is up to 1.4 GPa, with the normal along (x, y, z) = (0.42, 0.91, 0.00), where the film's relative permittivity is 16.7.", "In size, the largest longitudinal d is 3.9 pC/N, along c. The largest voltage coefficient g of a plate with electrodes on its faces, which is d over the free crystal's permittivity, both along its normal, is 25.4 mV m/N, along c. The largest shear coefficient of any cut is 5.0 pC/N in size, with the field along (x, y, z) = (0.00, −0.96, 0.27), and the shear in a plane that contains the field. The hydrostatic coefficient, which is the polarisation that an equal pressure on all sides gives, is 2.9 pC/N in size. For a field along the polar axis, in whichever sense gives the larger result, the least of the three principal strain coefficients is −0.5 pC/N. That is no further from zero than its error of 0.8 pC/N, so its sign isn't settled."]}, "run_times": {"this_property": ["r²SCAN DFPT Γ-point phonons, permittivity and Born charges with their ground state (10 atoms, 98 k-points, further k-points of its own for the field's response): 53 s on 16 vCPUs (Intel Xeon).", "r²SCAN single point with Berry-phase polarisation, 5 runs (10 atoms, 5×5×5 k-mesh): 32 to 63 s each on 4 vCPUs (Intel Xeon), summing to 3.9 min.", "Together these used 30 vCPU-minutes."]}}